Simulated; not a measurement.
{"formula": "RbMg2TlBi2", "space_group": "P4mm", "property": "relaxed structure and formation energy", "method": {"name": "r²SCAN+rVV10", "program": "dft"}, "notes": ["A learned potential took the relaxation's first steps, and DFT finished it. No distortion of lower symmetry was looked for, except any that an order of spins or orbitals brings, so the crystal may be unstable against one.", "The hull is built from a list of measured and predicted phases of these elements, in the same method. Most of those were relaxed by a learned potential and then loosely by DFT, which in a few left the potential's cell as it was.", "Without spin–orbit coupling, which lowers free atoms of Tl, Pb, Bi and Po, the cohesive energy is too high.", "A label such as Bi1 counts that element's sites, in the structure's order.", "The formation energy is relative to bcc Rb, hcp Mg, hcp Tl and rhombohedral Bi.", "Our list of phases has no other structure of this formula, so none was compared.", "Without spin–orbit coupling, the gap in r²SCAN+rVV10 of a compound of Pb, Bi or Po can be far wider than the real one, as it is in PbTe and Bi₂Te₃.", "With spin–orbit coupling a gap in r²SCAN+rVV10 is usually too narrow, so it needn't be nearer the real one than the gap without."], "caution": "Some of these results are doubtful; see the notes after them.", "values": {"formation_energy_eV_per_atom": -0.407, "energy_above_hull_meV_per_atom": 12, "cohesive_energy_eV_per_atom": 2.39, "band_gap_eV": 0.53, "gap_is_direct": false, "least_direct_gap_eV": 1.01, "density_g_per_cm3": 6.3, "volume_Å3_per_atom": 33.25, "magnetic_order": "none", "formation_energy_with_spin_orbit_eV_per_atom": -0.378, "band_gap_with_spin_orbit_eV": 0.0, "states_at_fermi_level_with_spin_orbit_per_eV_per_atom": null, "dimensions_of_bonding": 3, "is_polar": true, "nearest_neighbours_Å": {"Mg–Bi": 2.95, "Tl–Bi": 3.56, "Rb–Bi": 3.62}, "neighbours": {"Rb": "5 Bi (1 at 3.62 and 4 at 3.72 Å), 4 Mg at 4.01 Å and 4 Tl at 4.25 Å", "Mg": "4 Bi (2 at 2.95 and 2 at 3.00 Å), 4 Mg at 3.40 Å, 2 Tl at 3.74 Å and 2 Rb at 4.01 Å", "Tl": "4 Bi at 3.56 Å, 4 Mg at 3.74 Å and 4 Rb at 4.25 Å [1 more Bi at 4.06 Å]", "Bi1": "4 Mg at 3.00 Å, 4 Tl at 3.56 Å and 1 Rb at 3.62 Å", "Bi2": "4 Mg at 2.95 Å and 4 Rb at 3.72 Å"}, "lowest_mixture_of_other_formulas": [{"formula": "RbMg4Bi3", "space_group": "P4/mmm", "share_of_atoms": 0.444, "formation_energy_eV_per_atom": -0.465, "structure_is_from": "OQMD"}, {"formula": "RbMgBi", "space_group": "P4/nmm", "share_of_atoms": 0.333, "formation_energy_eV_per_atom": -0.618, "structure_is_by_analogy": true}, {"formula": "Tl3Bi", "space_group": "P6_3/mmc", "share_of_atoms": 0.222, "formation_energy_eV_per_atom": -0.031, "structure_is_from": "the Materials Project"}], "energy_above_that_mixture_meV_per_atom": 12}, "structure": {"cell": {"a": 4.808, "c": 8.63}, "sites": [["Rb", "1a", 0, 0, 0], ["Mg", "2c", 0.5, 0, 0.3724], ["Tl", "1b", 0.5, 0.5, 0.7039], ["Bi", "1a", 0, 0, 0.5808], ["Bi", "1b", 0.5, 0.5, 0.1739]], "relaxed_in": "r²SCAN+rVV10", "before_relaxation": {"source": "a calculated one from the Open Quantum Materials Database", "space_group": "P4mm", "cell": {"a": 4.869, "c": 8.671}, "sites": [["Rb", "1a", 0, 0, 0], ["Mg", "2c", 0.5, 0, 0.3713], ["Tl", "1b", 0.5, 0.5, 0.693], ["Bi", "1a", 0, 0, 0.5789], ["Bi", "1b", 0.5, 0.5, 0.1713]]}}, "notes_on_the_results": {"notes": ["The values with spin–orbit coupling rest on a further run, with no atom moved. All the others leave it out. In our tests on four compounds of Pb, formation energies lay 0.12 eV per atom below measured enthalpies on average without the coupling, and 0.03 below with it. Its states at the Fermi level have no value with spin–orbit coupling, since the mesh of k-points doesn't resolve so few.", "With a gap as narrow as this crystal's, r²SCAN+rVV10 can put the wrong valley lowest, as it does in Ge.", "No moments survive from a start with parallel spins.", "The band gap is indirect, from a point near k = (0.12, 0.12, 0.5) to a point near k = (0.47, 0.31, 0.5). The least direct gap lies at a point near k = (0.17, 0.04, 0.5). Here k is in the reciprocal axes of the conventional cell.", "With spin–orbit coupling it has no gap, as the valence and conduction bands overlap by at least 0.18 eV."], "on_the_method": {"known_error": "On compounds with a large volume per atom in our tests, it missed measured formation enthalpies by 0.06 eV per atom and volumes by 1.7% on average. Its competing phases and elements may have used any of our builds. Put on one zero, their energies agreed within 0.13 meV per atom in nine of ten, but about one magnetic run in fifty ended in another state."}}, "run_times": {"relaxation_and_ground_state": ["The learned potential PET-MAD, first guess at the structure, which DFT may not use (6 atoms): 13 s on 4 vCPUs (Intel Xeon).", "r²SCAN+rVV10 single point, 2 runs (6 atoms, 75 k-points): 7 s and 11 s (spin-polarised) on 4 vCPUs (AMD EPYC).", "r²SCAN+rVV10 relaxation, 2 runs (6 atoms): 19 s (192 k-points, 4 steps) and 22 s (100 k-points, 8 steps) on 4 vCPUs (AMD EPYC).", "r²SCAN+rVV10 single point with band energies, 4 runs (6 atoms, 128 k-points): from 13 s (bands at 20 k-points) to 19 s (bands at 74 k-points) on 4 vCPUs (AMD EPYC), summing to 67 s.", "r²SCAN+rVV10+SOC single point with band energies (6 atoms, 75 k-points, bands at 12 k-points): 8 s on 16 vCPUs (AMD EPYC).", "r²SCAN+rVV10+SOC single point with density of states (6 atoms, 108 k-points, 864-point k-mesh for the density of states): 53 s on 16 vCPUs (Intel Xeon).", "Together these used 26 vCPU-minutes."]}}